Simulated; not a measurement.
{"formula": "Li4CrSbPo2O12", "space_group": "P1", "property": "electric field gradients and quadrupole couplings", "method": {"name": "r²SCAN", "program": "dft", "known_error": "In our tests on 74 crystals, none a known magnet or with a U, 83 quadrupole couplings lay typically 10% from the measured ones, but small ones can be far off, and in four salts with nearly degenerate d orbitals Fe's Mössbauer splittings were mostly 1.6 to 3 times too large."}, "notes": ["The gradients are for atoms at rest. Vzz is the tensor's principal value of largest size. A coupling is the size of eQVzz/h, for the isotope's tabulated quadrupole moment Q (Stone, IAEA, INDC(NDS)-0833, 2021). A site's number counts its element's sites in the structure's order.", "Spin–orbit coupling is left out, which can move the gradients at and beside Sb and Po. In our tests it moved some heavy elements' by next to nothing, and Bi's in Bi₂Se₃ by over half.", "We haven't compared a gradient at Po1 and Po2 with measurement, so the known error doesn't cover it.", "The gradients are those of the magnetic state, whose order, uneven filling of the orbitals or slight distortion can give a site a gradient or an asymmetry that the structure's symmetry forbids. Where it makes a site's atoms differ, the largest is given. An NQR line leaves out the hyperfine field of that order, which would split it.", "The remaining notes are on the crystal's structure and ground state.", "Nearly all the compounds of Po from which the hull is built are copies of like elements' compounds, so a missing competing phase is likelier than usual.", "Without spin–orbit coupling, the gap in r²SCAN of a compound of Pb, Bi or Po can be far wider than the real one, as it is in PbTe and Bi₂Te₃.", "r²SCAN can choose the wrong magnetic order, or give one to a crystal that really has none."], "caution": "Some of these results are doubtful; see the notes after them.", "structure": {"cell": {"a": 5.194, "b": 5.612, "c": 7.713, "alpha": 84.38, "beta": 89.7, "gamma": 89.87}, "sites": [["Li", "1a", 0, 0, 0], ["Li", "1a", -0.0015, 0.9802, 0.4873], ["Li", "1a", 0.519, 0.5005, -0.0056], ["Li", "1a", 0.5165, 0.4971, 0.4916], ["Cr", "1a", 0.0163, 0.5657, 0.2686], ["Sb", "1a", 0.5058, 0.0793, 0.7843], ["Po", "1a", -0.0013, 0.5769, 0.7637], ["Po", "1a", 0.516, 0.0428, 0.2815], ["O", "1a", 0.1561, 0.6001, 0.073], ["O", "1a", 0.1809, 0.9234, 0.723], ["O", "1a", 0.1535, 0.3249, 0.3675], ["O", "1a", 0.3085, 0.7557, 0.374], ["O", "1a", 0.3549, 0.4104, 0.7232], ["O", "1a", 0.3572, 0.0982, 0.0192], ["O", "1a", 0.6491, 0.1164, 0.5497], ["O", "1a", 0.7242, 0.4733, 0.2266], ["O", "1a", 0.6955, 0.7852, 0.8755], ["O", "1a", 0.8758, 0.9116, 0.2395], ["O", "1a", 0.7958, 0.2705, 0.8821], ["O", "1a", 0.8572, 0.6303, 0.5241]], "relaxed_in": "r²SCAN", "starting_structure": "a guess, made by putting other elements into another crystal's structure, with its cell estimated from like compounds, by learned potentials and a fit to DFT's volumes"}, "values": {"sites": {"Li1": {"Vzz_1e21_V_per_m2": 0.151, "asymmetry": 0.19, "isotope": "7Li", "quadrupole_coupling_size_MHz": 0.146, "highest_NQR_line_MHz": 0.073}, "Li2": {"Vzz_1e21_V_per_m2": 0.096, "asymmetry": 0.71, "isotope": "7Li", "quadrupole_coupling_size_MHz": 0.093, "highest_NQR_line_MHz": 0.05}, "Li3": {"Vzz_1e21_V_per_m2": 0.065, "asymmetry": 0.84, "isotope": "7Li", "quadrupole_coupling_size_MHz": 0.063, "highest_NQR_line_MHz": 0.035}, "Li4": {"Vzz_1e21_V_per_m2": 0.154, "asymmetry": 0.42, "isotope": "7Li", "quadrupole_coupling_size_MHz": 0.149, "highest_NQR_line_MHz": 0.077}, "Cr": {"Vzz_1e21_V_per_m2": 4.5, "asymmetry": 0.65, "isotope": "53Cr", "quadrupole_coupling_size_MHz": 16.3, "highest_NQR_line_MHz": 8.71}, "Sb": {"Vzz_1e21_V_per_m2": -9.0, "asymmetry": 0.07, "Vzz_axis": "towards a neighbouring O", "isotope": "121Sb", "quadrupole_coupling_size_MHz": 118, "highest_NQR_line_MHz": 35.4}, "Po1": {"Vzz_1e21_V_per_m2": -27.6, "asymmetry": 0.03}, "Po2": {"Vzz_1e21_V_per_m2": 37.9, "asymmetry": 0.98}, "O1": {"Vzz_1e21_V_per_m2": 4.67, "asymmetry": 0.53, "isotope": "17O", "quadrupole_coupling_size_MHz": 2.89, "highest_NQR_line_MHz": 0.825}, "O2": {"Vzz_1e21_V_per_m2": 11.7, "asymmetry": 0.61, "isotope": "17O", "quadrupole_coupling_size_MHz": 7.26, "highest_NQR_line_MHz": 2.05}, "O3": {"Vzz_1e21_V_per_m2": 5.01, "asymmetry": 0.23, "isotope": "17O", "quadrupole_coupling_size_MHz": 3.1, "highest_NQR_line_MHz": 0.922}, "O4": {"Vzz_1e21_V_per_m2": 11.0, "asymmetry": 0.25, "isotope": "17O", "quadrupole_coupling_size_MHz": 6.8, "highest_NQR_line_MHz": 2.01}, "O5": {"Vzz_1e21_V_per_m2": 11.4, "asymmetry": 0.44, "isotope": "17O", "quadrupole_coupling_size_MHz": 7.07, "highest_NQR_line_MHz": 2.05}, "O6": {"Vzz_1e21_V_per_m2": 8.95, "asymmetry": 0.45, "isotope": "17O", "quadrupole_coupling_size_MHz": 5.54, "highest_NQR_line_MHz": 1.6}, "O7": {"Vzz_1e21_V_per_m2": 10.9, "asymmetry": 0.27, "isotope": "17O", "quadrupole_coupling_size_MHz": 6.73, "highest_NQR_line_MHz": 1.99}, "O8": {"Vzz_1e21_V_per_m2": 4.34, "asymmetry": 0.22, "isotope": "17O", "quadrupole_coupling_size_MHz": 2.68, "highest_NQR_line_MHz": 0.798}, "O9": {"Vzz_1e21_V_per_m2": 11.4, "asymmetry": 0.48, "isotope": "17O", "quadrupole_coupling_size_MHz": 7.07, "highest_NQR_line_MHz": 2.04}, "O10": {"Vzz_1e21_V_per_m2": 10.2, "asymmetry": 0.51, "isotope": "17O", "quadrupole_coupling_size_MHz": 6.3, "highest_NQR_line_MHz": 1.81}, "O11": {"Vzz_1e21_V_per_m2": 11.0, "asymmetry": 0.61, "isotope": "17O", "quadrupole_coupling_size_MHz": 6.82, "highest_NQR_line_MHz": 1.92}, "O12": {"Vzz_1e21_V_per_m2": 13.5, "asymmetry": 0.3, "isotope": "17O", "quadrupole_coupling_size_MHz": 8.34, "highest_NQR_line_MHz": 2.46}}}, "ground_state": {"method": "r²SCAN", "program": "dft", "energy_above_hull_meV_per_atom": 135, "magnetic_order": "antiferromagnetic", "kind_of_order_is_decided_in_this_method": false}, "notes_on_the_results": {"notes": ["By Löwdin's projections, Sb's p orbital along the axis of Vzz holds 0.60 electrons, and the two across it 0.59 each on average. These counts move charge from anions to cations, so they compare only between sites with like neighbours, and to about 0.03 electron. In our tests an imbalance of under 0.2 electron followed the gradient poorly.", "Where the asymmetry is near 1, Vzz's sign and axis say little.", "The remaining notes are on the crystal's structure and ground state.", "The crystal's relaxation moved far from the starting structure.", "The magnetic order is undecided, since the lowest states are too close to rank with confidence.", "The ground state's band edges weren't searched for again with spin–orbit coupling, so its gap with that may be too wide."]}, "run_times": {"this_property": ["r²SCAN single point with electric field gradients (40 atoms, 96 k-points, spin-polarised): 5.1 min on 16 vCPUs (Intel Xeon).", "r²SCAN single point (40 atoms, 96 k-points, spin-polarised): 3.8 min on 16 vCPUs (AMD EPYC).", "Together these used 2.4 vCPU-hours."]}}